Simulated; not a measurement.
{"formula": "CsH2PO4", "space_group": "P2_1/m", "property": "relaxed structure and ground state", "method": {"name": "BEEF-vdW", "program": "VASP 6.6.1", "in_general": "The crystal is relaxed with density functional theory in VASP, a plane-wave PAW code, using BEEF-vdW, a nonlocal van der Waals functional that was trained on molecules, solids and surfaces, with spin. DFT starts from a learned potential's guess (PET-MAD or PET-OMat) where that lies near the starting structure, and from the starting structure too where the guess goes far. A few collinear magnetic orders are tried wherever a moment survives, and the relaxation keeps the starting symmetry unless such an order lowers it. All this is at 0 K, for perfectly ordered crystals, without zero-point energy, spin–orbit coupling or a Hubbard U. VASP gives the energies, forces and stresses, and our own optimiser moves the atoms and the cell, with the stress corrected for the finite cutoff.", "caveats": ["In the real crystal, the H of each of the shortest hydrogen bonds lies in one of two places at random. Here it lies midway between them."]}, "values": {"volume_Å3_per_atom": 15.63, "density_g_per_cm3": 3.05, "formation_energy_eV_per_atom": -1.797, "band_gap_eV": 5.08, "least_direct_gap_eV": 5.17, "magnetic_order": "none"}, "structure": {"cell": {"a": 5.039, "b": 6.52, "c": 7.97, "beta": 107.18}, "sites": [["Cs", "2e", 0.4648, 0.25, 0.7331], ["H", "2a", 0, 0, 0], ["H", "2e", 0.6824, 0.25, 0.3463], ["P", "2e", 0.0272, 0.25, 0.2287], ["O", "2e", 0.3372, 0.25, 0.3134], ["O", "2e", 0.8879, 0.25, 0.3859], ["O", "4f", 0.0851, 0.5539, 0.8806]], "relaxed_in": "BEEF-vdW", "starting_structure": "a calculated one from the Materials Project", "before_relaxation": {"space_group": "P2_1/m", "cell": {"a": 4.949, "b": 6.589, "c": 8.039, "beta": 107.82}, "sites": [["Cs", "2e", 0.4494, 0.25, 0.7318], ["H", "2a", 0, 0, 0], ["H", "2e", 0.6723, 0.25, 0.345], ["P", "2e", 0.0316, 0.25, 0.2298], ["O", "2e", 0.3501, 0.25, 0.318], ["O", "2e", 0.8885, 0.25, 0.3828], ["O", "4f", 0.0796, 0.5555, 0.8802]]}}, "measured": ["Measured at an unlisted temperature, in space group P2_1: a = 4.883 Å, b = 6.372 Å, c = 7.906 Å and β = 107.73° (Itoh et al., Journal of the Physical Society of Japan 52, 2626, 1983; COD 1535907). That crystal had deuterium in place of hydrogen. The relaxed volume is 6.8% larger. The relaxed crystal is more symmetric than the measured one: its cell's shape differs by strains of up to 1.4%, and its atoms are displaced by up to 0.18 Å."], "notes_on_the_results": {"notes": ["Relaxed CsH₂PO₄: space group P2_1/m, 16 atoms in the primitive cell, 15.63 Å³ per atom, 3.05 g/cm³", "Neighbours: Cs has 13 O at 3.21 to 3.96 Å. H1 has 2 O at 1.21 Å (180° apart). H2 has 1 O at 0.99 Å, and faces 1 O at 1.68 Å (O–H···O 171°). P has 4 O (1 at 1.51, 2 at 1.56 and 1 at 1.61 Å). O1 has 1 P at 1.51 Å and 3 Cs (1 at 3.21 and 2 at 3.46 Å). O2 has 1 H at 0.99 Å, 1 P at 1.61 Å and 4 Cs (1 at 3.37, 2 at 3.70 and 1 at 3.96 Å). O3 has 1 H at 1.21 Å, 1 P at 1.56 Å and 3 Cs (1 at 3.21, 1 at 3.48 and 1 at 3.59 Å). The shortest Cs–P distance is 3.97 Å.", "Formation energy: −1.797 eV per atom, from bcc Cs (space group Im-3m), H₂ molecules, black P (space group Cmce; measured enthalpies start from red P or else from white P, which lies higher) and O₂ molecules.", "Magnetism: no moments survive from a start with parallel spins.", "Band gap (BEEF-vdW): 5.08 eV, indirect, from the zone-boundary point k = (0.5, 0, 0) to Γ. The least direct gap is 5.17 eV, at Γ. Here k is in the reciprocal axes of the conventional cell."]}, "run_times": {"this_calculation": ["The learned potential PET-MAD, first guess at the structure, which DFT may not use (16 atoms): 13 s on 4 vCPUs (Intel Xeon).", "VASP, BEEF-vdW single point, 2 runs (16 atoms): 30 s (24 k-points, spin-polarised, light settings) and 56 s (72 k-points) on 32 vCPUs (Intel Xeon).", "The learned potential PET-OMat, finite-difference Hessian to precondition DFT's relaxation (16 atoms): 10 s on 4 vCPUs (Intel Xeon).", "VASP, BEEF-vdW relaxation (16 atoms, 24 k-points, 5 steps): 2.0 min on 32 vCPUs (Intel Xeon).", "VASP, BEEF-vdW single point with band energies (16 atoms, 40 k-points, bands at 129 k-points): 1.8 min on 32 vCPUs (Intel Xeon).", "Together these used 2.8 vCPU-hours."]}}